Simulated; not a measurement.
{"material": "amorphous Si₇₂Y₂₈ oxynitride with 67% N", "family": "silicate glasses and oxynitrides", "design": {"base": "Si", "second": "Y", "second_percent": 28, "third": null, "third_percent": 0, "fourth": null, "fourth_percent": 0, "nitrogen": 67}, "nominal_atomic_percent": {"N": 39.0, "O": 19.21, "Si": 30.08, "Y": 11.7}, "method": "One cell of this glass, which learned potentials quenched from the melt and DFT then relaxed. One cell's values scatter about the glass's. Springs kept the hot anions from pairing. So fast a quench leaves more disorder than a real glass has, and the composition may really crystallise or unmix. VASP then calculated the cells in r²SCAN+rVV10 at one k-point, without spin. A cell counts as relaxed if no force is over 0.15 eV/Å. A learned potential proposes how the ions follow a strain or a field, and directions in which it slides are pinned. That can leave one cell's modulus a fifth too high. The moduli are Voigt's averages, an upper bound. Neighbours are counted within 1.32 times the cation's usual distance to its three nearest anions, and their means are over the cations. The mean bond length averages each kind of bond's median. The formation energy is from the elements' crystals and molecules, whose runs had their own cutoff and k-meshes, with no correction. The electrons' responses are plain r²SCAN's. The spectrum is of independent electrons on a finer mesh, with the empty bands raised by HSE06's shift. Tauc's line is fitted where α is 30,000 to 200,000 per cm, and no gap is given where it ends well below the cells' lowest transitions. The index is at 633 nm, from ε∞ in a finite field, with that spectrum's dispersion.", "check_against_measurements": {"summary": "Against measurements on dense films and bulk glasses of oxides and oxynitrides, this method's mean error, and its root-mean-square error in a change, were: density 1% low and 5% (45 cases); Young's modulus 18% low and 21% (29 cases); index 1% high and 3% (34 cases); dielectric constant κ 3% low and 37% (76 cases); Tauc gap 13% low and 23% (31 cases, and 1 with no value). Over amorphous materials of all sorts, they were 1% high and 2% for 50 bond lengths, and 1% high and 13% for 53 coordination numbers. No formation energy or thermal conductivity was compared.", "properties": {"density": {"bar": "met", "least_change_taken_as_resolved": "12%"}, "Young's modulus": {"bar": "missed, with an error in a change of 21% (23% among films), against a bar of 11% and 64% for predicting no change", "least_change_taken_as_resolved": "26%"}, "refractive index": {"bar": "missed, with an error in a change of 4.1% among films, against a bar of 3.5% and 19% for predicting no change", "least_change_taken_as_resolved": "7%"}, "dielectric constant κ": {"bar": "missed, with an error in a change of 37% (45% among films), against a bar of 15% and 90% for predicting no change", "least_change_taken_as_resolved": "45%"}, "Tauc gap": {"bar": "missed, with an error in a change of 23%, against a bar of 9% and 39% for predicting no change", "least_change_taken_as_resolved": "26%"}, "mean bond length": {"bar": "missed, with an error in a change of 2.7% among films, against a bar of 2% and 22% for predicting no change", "least_change_taken_as_resolved": "4%"}, "mean coordination number": {"bar": "missed, with an error in a change of 13% (15% among films), against a bar of 10% and 69% for predicting no change", "least_change_taken_as_resolved": "17%"}}}, "atoms_in_the_cell": {"N": 40, "O": 20, "Si": 31, "Y": 12}, "density_g_per_cm3": 3.76, "youngs_modulus_gpa": 149.934, "mean_coordination": 4.721, "mean_bond_length_angstrom": 2.002, "formation_energy_ev_per_atom": -1.935, "bulk_modulus_gpa": 117.646, "shear_modulus_gpa": 58.223, "failures": [], "structure_from_the_learned_potential": {"cubic_cell_side_angstrom": 10.77, "positions_angstrom": {"N": [[1.514, 7.897, 5.72], [6.336, 4.942, 9.346], [2.509, 1.126, 0.292], [2.048, 6.984, 8.452], [0.554, 4.601, 9.266], [5.918, 9.334, 7.441], [9.075, 1.906, 5.079], [8.762, 0.593, 0.283], [9.093, 8.885, 1.906], [0.338, 10.749, 6.313], [4.659, 3.703, 7.305], [10.633, 4.524, 3.869], [6.893, 0.554, 9.073], [10.519, 5.138, 1.273], [7.825, 4.413, 3.323], [10.202, 9.348, 4.313], [6.947, 1.792, 3.277], [10.675, 8.95, 8.679], [4.065, 8.558, 2.319], [5.321, 5.965, 4.024], [9.661, 0.95, 8.227], [5.056, 2.602, 10.085], [0.952, 7.65, 2.601], [3.89, 2.033, 2.724], [9.02, 6.999, 3.436], [6.649, 6.535, 6.562], [4.692, 8.363, 4.994], [1.368, 2.988, 1.855], [2.034, 4.527, 7.198], [6.88, 3.606, 5.688], [0.403, 7.047, 10.64], [4.647, 2.026, 5.04], [3.354, 4.623, 9.625], [2.097, 9.084, 10.469], [8.972, 5.668, 5.619], [4.185, 10.661, 9.293], [4.944, 7.87, 9.553], [6.949, 8.801, 3.493], [8.224, 10.317, 6.483], [3.775, 6.347, 6.285]], "O": [[2.192, 10.145, 4.49], [8.811, 5.644, 9.892], [3.177, 4.191, 4.796], [6.057, 0.322, 0.563], [0.554, 2.416, 6.875], [5.616, 4.323, 1.794], [2.816, 1.164, 6.862], [3.336, 8.959, 7.463], [4.954, 10.606, 3.661], [9.485, 2.626, 2.117], [7.812, 8.962, 10.221], [0.084, 1.996, 10.359], [2.506, 5.843, 1.59], [6.938, 6.593, 1.816], [0.438, 0.276, 1.744], [1.467, 0.323, 8.808], [8.422, 3.025, 9.919], [1.789, 1.981, 4.584], [6.028, 1.179, 6.823], [8.389, 4.384, 7.66]], "Si": [[2.02, 5.298, 8.721], [0.125, 10.477, 8.073], [5.31, 1.458, 3.538], [0.887, 9.388, 5.198], [3.477, 4.659, 6.398], [9.336, 1.617, 9.793], [10.707, 3.765, 2.339], [4.906, 4.015, 9.081], [1.013, 1.637, 0.948], [0.931, 6.404, 1.46], [5.267, 8.912, 3.483], [9.343, 0.822, 6.385], [4.642, 9.137, 8.546], [2.6, 10.623, 9.945], [6.323, 5.364, 2.851], [1.144, 8.038, 9.42], [10.405, 5.484, 10.351], [6.912, 10.682, 7.493], [7.403, 10.499, 10.484], [7.904, 4.436, 9.201], [5.283, 6.811, 5.5], [7.838, 7.821, 2.459], [5.396, 0.983, 9.884], [3.255, 2.645, 4.222], [5.595, 2.683, 6.305], [7.779, 2.874, 4.394], [1.458, 1.357, 6.058], [7.58, 5.083, 6.352], [9.166, 5.39, 3.951], [2.636, 7.536, 6.919], [10.207, 8.195, 3.071]], "Y": [[3.67, 7.452, 0.432], [2.821, 10.518, 2.38], [1.815, 2.611, 8.731], [10.755, 4.369, 6.153], [8.158, 8.246, 5.436], [4.269, 10.455, 5.954], [7.337, 2.946, 1.304], [6.86, 7.286, 8.941], [9.206, 0.439, 2.933], [2.93, 7.05, 3.851], [3.502, 3.541, 1.031], [10.164, 9.462, 0.187]]}}, "structure_relaxed_by_dft": {"cubic_cell_side_angstrom": 10.756, "positions_angstrom": {"N": [[1.516, 7.893, 5.697], [6.32, 4.928, 9.344], [2.509, 1.143, 0.282], [2.041, 6.974, 8.425], [0.53, 4.591, 9.227], [5.922, 9.318, 7.443], [9.086, 1.939, 5.083], [8.747, 0.602, 0.298], [9.124, 8.847, 1.875], [0.334, 10.731, 6.311], [4.633, 3.707, 7.288], [10.628, 4.532, 3.878], [6.892, 0.558, 9.061], [10.511, 5.117, 1.271], [7.82, 4.411, 3.318], [10.188, 9.349, 4.295], [6.947, 1.78, 3.292], [10.667, 8.925, 8.672], [4.055, 8.536, 2.328], [5.346, 5.96, 4.023], [9.645, 0.943, 8.223], [5.027, 2.601, 10.051], [0.963, 7.614, 2.623], [3.89, 2.025, 2.71], [8.993, 6.991, 3.431], [6.625, 6.517, 6.58], [4.779, 8.376, 4.995], [1.367, 2.981, 1.871], [2.022, 4.528, 7.173], [6.87, 3.593, 5.692], [0.439, 7.02, 10.632], [4.627, 2.038, 5.03], [3.335, 4.62, 9.605], [2.095, 9.075, 10.474], [8.941, 5.663, 5.617], [4.184, 10.637, 9.281], [4.924, 7.831, 9.535], [6.963, 8.861, 3.387], [8.205, 10.321, 6.442], [3.76, 6.35, 6.244]], "O": [[2.196, 10.145, 4.501], [8.797, 5.652, 9.89], [3.168, 4.201, 4.76], [6.049, 0.349, 0.567], [0.543, 2.4, 6.887], [5.613, 4.311, 1.788], [2.811, 1.185, 6.87], [3.337, 8.943, 7.45], [4.938, 10.598, 3.651], [9.471, 2.614, 2.137], [7.788, 8.95, 10.234], [0.088, 1.981, 10.35], [2.515, 5.805, 1.62], [6.932, 6.582, 1.791], [0.443, 0.273, 1.749], [1.462, 0.307, 8.808], [8.424, 3.03, 9.924], [1.774, 1.99, 4.584], [6.0, 1.174, 6.814], [8.38, 4.364, 7.663]], "Si": [[2.002, 5.291, 8.702], [0.119, 10.456, 8.068], [5.305, 1.462, 3.537], [0.878, 9.38, 5.186], [3.459, 4.66, 6.368], [9.323, 1.612, 9.783], [10.696, 3.755, 2.357], [4.887, 4.015, 9.058], [1.012, 1.638, 0.956], [0.935, 6.379, 1.473], [5.283, 8.921, 3.462], [9.324, 0.84, 6.376], [4.643, 9.115, 8.536], [2.606, 10.61, 9.94], [6.334, 5.355, 2.841], [1.159, 8.025, 9.41], [10.398, 5.471, 10.34], [6.903, 10.673, 7.477], [7.396, 10.497, 10.477], [7.893, 4.435, 9.202], [5.288, 6.804, 5.5], [7.846, 7.814, 2.411], [5.387, 0.99, 9.857], [3.238, 2.648, 4.193], [5.573, 2.681, 6.298], [7.779, 2.88, 4.394], [1.45, 1.351, 6.054], [7.56, 5.074, 6.359], [9.157, 5.389, 3.957], [2.626, 7.527, 6.901], [10.203, 8.172, 3.071]], "Y": [[3.664, 7.432, 0.438], [2.815, 10.501, 2.384], [1.832, 2.591, 8.711], [10.712, 4.346, 6.183], [8.077, 8.247, 5.405], [4.252, 10.448, 5.945], [7.334, 2.926, 1.31], [6.858, 7.28, 8.94], [9.144, 0.412, 2.933], [2.937, 6.993, 3.84], [3.492, 3.548, 1.026], [10.203, 9.481, 0.2]]}}, "run_times": ["melt and quench on the learned potential PET-MAD-S 1.6 (with VASP's single points, to correct its pressure), 6 runs (100 to 103 atoms): 7,039 to 7,428 s each on 4 vCPUs (AMD EPYC).", "r²SCAN+rVV10 relaxation in VASP, 6 runs (100 to 103 atoms): 203 to 508 s each on 16 vCPUs (AMD EPYC, Intel Xeon).", "r²SCAN response to a field in VASP, 4 runs (100 to 103 atoms): 694 to 985 s each on 16 vCPUs (Intel Xeon).", "r²SCAN+rVV10 force constants in VASP, 4 runs (100 to 103 atoms): 513 to 642 s each on 16 vCPUs (AMD EPYC, Intel Xeon).", "r²SCAN+rVV10 elastic constants in VASP, 6 runs (100 to 103 atoms): 591 to 2,945 s each on 16 vCPUs (AMD EPYC, Intel Xeon).", "HSE06 levels in VASP, 4 runs (100 to 103 atoms): 147 to 211 s each on 16 vCPUs (AMD EPYC).", "r²SCAN optical spectrum in VASP, 4 runs (100 to 103 atoms): 528 to 714 s each on 16 vCPUs (AMD EPYC, Intel Xeon)."]}